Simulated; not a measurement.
{"formula": "La4SbNSe2", "space_group": "Cmcm", "property": "orbital make-up of the electronic states", "method": {"name": "r²SCAN+rVV10, with Löwdin's projections of the states", "program": "our DFT code", "known_error": "In our tests on 61 crystals, our DFT code and VASP agreed within 0.05 eV on a centre and 1 point on a share nine times in ten, but another choice of orbitals often changes a share by 10 to 60% of itself, and typically moves a centre by 0.1 eV, or by 0.3 for an early metal's d and 0.7 for a metal's p."}, "notes": ["Our DFT code projects the states on free atoms' orbitals, made orthogonal by Löwdin's method, and our own script averages over energy, so counts and shares are approximate.", "A shell's centre is the mean energy of the middle 80% of its filled states, over all its element's atoms, and its marks are the means around their 10% and 90% points. Its count includes its share of the bonds, so a formally empty shell has one too.", "What a shell has below the lowest energy that is counted, as in the 2s bands of N, O and F, is left out, so its count can be short.", "Energies are from the Fermi level, and states are counted down to −12 eV, or −17 for Sb 5s. A shell may have gaps between its marks, so its centre is a mean and needn't be a level. Weight in a distant band can pull a mark far out, and the centre too.", "Densities of states are of both spins, and are converged to about 5%, except beside narrow peaks and in dips. Those at the Fermi level are averaged over about 0.1 eV, so beside a steep edge they take in its tail.", "The rest of the states lies in shells that aren't named, such as most elements' outer s, or in no orbital, as between the atoms. Most metals' empty p shells aren't projected on, so their neighbours' counts and shares take in part of that weight.", "The d shell of La is wide enough to take in part of the neighbours' states, so its weight in the filled states and at the Fermi level can be too high.", "The f shell of La is empty in the free atom, so its count is mixed in from other states, and its weight in the filled states and at the Fermi level depends much on the projection.", "These states are calculated without spin–orbit coupling, which would split Sb 5p and Se 4p."], "values": {"filled_shells": {"La 5d": {"electrons_per_atom": 1.8, "centre_eV": -2.82, "lower_mark_eV": -5.1, "upper_mark_eV": -0.3}, "La 4f": {"electrons_per_atom": 0.2, "centre_eV": -2.46, "lower_mark_eV": -4.3, "upper_mark_eV": -0.3}, "Sb 5s": {"electrons_per_atom": 1.5, "centre_eV": -9.06, "lower_mark_eV": -9.2, "upper_mark_eV": -8.7}, "Sb 5p": {"electrons_per_atom": 3.8, "centre_eV": -2.21, "lower_mark_eV": -3.0, "upper_mark_eV": -1.4}, "N 2p": {"electrons_per_atom": 3.8, "centre_eV": -2.92, "lower_mark_eV": -3.8, "upper_mark_eV": -2.1}, "Se 4p": {"electrons_per_atom": 4.5, "centre_eV": -4.34, "lower_mark_eV": -5.0, "upper_mark_eV": -3.4}}, "states_at_the_fermi_level_per_eV_per_atom": 0.56, "mean_states_per_eV_per_atom_in_ranges_from_the_fermi_level": {"−1.5 to 0 eV": 0.22, "−0.3 to 0 eV": 0.44, "0 to 0.3 eV": 0.68, "0 to 1.5 eV": 1.51}, "shares_at_the_fermi_level_percent": {"La 5d": 77, "La 4f": 10, "N 2p": 3, "Se 4p": 2, "Sb 5p": 1, "the rest": 7}, "states_at_the_fermi_level_per_eV_per_atom_of_its_element": {"La 5d": 0.87, "La 4f": 0.11, "Sb 5s": 0.013, "Sb 5p": 0.051, "N 2p": 0.14, "Se 4p": 0.043}}, "structure": {"cell": {"a": 4.278, "b": 14.272, "c": 15.022}, "sites": [["La", "4a", 0, 0, 0], ["La", "4c", 0, 0.4207, 0.25], ["La", "8f", 0, 0.2685, 0.6306], ["Sb", "4c", 0, 0.1001, 0.25], ["N", "4c", 0, 0.8312, 0.25], ["Se", "8f", 0, 0.3639, 0.0557]], "relaxed_in": "r²SCAN+rVV10", "starting_structure": "a calculated one from the Alexandria database"}, "ground_state": {"method": "r²SCAN+rVV10", "program": "our DFT code", "energy_above_hull_meV_per_atom": 80, "magnetic_order": "none"}, "notes_on_the_results": {"notes": ["Within 1.5 eV of the Fermi level the density of states, per eV and atom and averaged over about 0.1 eV, is highest (4.23) at +1.30 eV. Within 1.5 eV of the Fermi level it is lowest (0.071) at −0.80 eV."]}, "run_times": {"this_property": ["Our DFT code, r²SCAN+rVV10 single point with density of states (16 atoms, 243 k-points, 1,280-point k-mesh for the density of states): 3.7 min on 16 vCPUs (Intel Xeon)."]}}